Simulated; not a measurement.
{"formula": "Ni2RhPd", "space_group": "I4/mmm", "property": "electric field gradients and quadrupole couplings", "method": {"name": "r²SCAN", "program": "our DFT code", "known_error": "In our tests on 74 crystals, none a known magnet or with a U, 83 quadrupole couplings lay typically 10% from the measured ones, but small ones can be far off, and in four salts with nearly degenerate d orbitals Fe's Mössbauer splittings were mostly 1.6 to 3 times too large."}, "notes": ["The gradients are for atoms at rest. Vzz is the tensor's principal value of largest size. A coupling is the size of eQVzz/h, for the isotope's tabulated quadrupole moment Q (Stone, IAEA, INDC(NDS)-0833, 2021).", "The gradient at Pd is what is left of large parts that cancel. In our repeats of gradients over 0.3 × 10²¹ V/m² that passed our other checks, our DFT code's and VASP's sizes differed by over a quarter at 3 of 36 sites of Pd and 12 of 55 of Pt.", "The gradient at Ni is less sure than the known error says. In our repeats of gradients over 0.3 × 10²¹ V/m² that passed our other checks, our DFT code's and VASP's sizes differed by over a quarter at 17 of 48 sites of Ni and 12 of 44 of Ir, against 4% of all others.", "The gradients are those of the magnetic state, whose order, uneven filling of the orbitals or slight distortion can give a site a gradient or an asymmetry that the structure's symmetry forbids. Where it makes a site's atoms differ, the largest is given. An NQR line leaves out the hyperfine field of that order, which would split it.", "The remaining notes are on the crystal's structure and ground state.", "r²SCAN can give a metal moments that are too large, or that the real one lacks, and can choose the wrong order."], "caution": "Some of these results are doubtful; see the notes after them.", "values": {"sites": {"Ni": {"Vzz_1e21_V_per_m2": -1.84, "asymmetry": 0.0, "Vzz_axis": "along c", "isotope": "61Ni", "quadrupole_coupling_size_MHz": 7.19, "highest_NQR_line_MHz": 3.59}, "Rh": {"Vzz_1e21_V_per_m2": 0.52, "asymmetry": 0.0}, "Pd": {"Vzz_1e21_V_per_m2": 0.93, "asymmetry": 0.0, "isotope": "105Pd", "quadrupole_coupling_size_MHz": 14.9, "highest_NQR_line_MHz": 4.47}}}, "structure": {"cell": {"a": 3.761, "c": 7.156}, "sites": [["Ni", "4d", 0, 0.5, 0.25], ["Rh", "2a", 0, 0, 0], ["Pd", "2b", 0, 0, 0.5]], "relaxed_in": "r²SCAN", "starting_structure": "a calculated one from the Alexandria database"}, "ground_state": {"method": "r²SCAN", "program": "our DFT code", "energy_above_hull_meV_per_atom": 56, "magnetic_order": "ferromagnetic"}, "notes_on_the_results": {"notes": ["By Löwdin's projections, Ni's d orbitals hold 8.72 electrons, and dxy + dx²−y² − (dxz + dyz)/2 − dz² is −0.02, with z along the axis of Vzz. These counts move charge from anions to cations, so they compare only between sites with like neighbours, and to about 0.03 electron. A positive imbalance makes Vzz more positive, but uneven p orbitals, which aren't counted, often outweigh it.", "At Rh and Pd, a coarser mesh of k-points may change the gradient by up to a quarter, or by 0.04 × 10²¹ V/m² where it is small.", "The remaining notes are on the crystal's structure and ground state.", "The ground state leaves out spin–orbit coupling, which is strong on Rh, and can change or remove the moments, and with them the order and any gap."]}, "run_times": {"this_property": ["Our DFT code, r²SCAN single point with electric field gradients, 2 runs (4 atoms, spin-polarised): 53 s (7,776 k-points) and 3.5 min (21,296 k-points) on 16 vCPUs (Intel Xeon).", "Our DFT code, r²SCAN single point (4 atoms, 4,500 k-points, spin-polarised): 2.1 min on 4 vCPUs (Intel Xeon).", "Together these used 79 vCPU-minutes."]}}